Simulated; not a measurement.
{"formula": "BaCu2SnS4", "space_group": "P3_121", "property": "infrared spectrum", "method": {"name": "r²SCAN, from the harmonic vibrations at Γ and the Born charges", "program": "dft", "known_error": "In our tests of r²SCAN on 200 measured infrared and Raman lines of 41 crystals, half of the frequencies were within 1.6% and nine in ten within 7%, soft ones worst, but no intensity was compared with a measurement."}, "notes": ["By symmetry, the optical modes are 11A1, seen in Raman spectra alone; 12A2, seen in infrared spectra alone; and 23E, seen in both Raman and infrared spectra.", "Only a few kinds of bond are examined in naming a mode's motion, so it may also stretch others.", "The lines are at their harmonic, transverse frequencies. Stability away from Γ wasn't calculated. Intensities are areas, averaged over directions and for a mole of the formula as it's written. A relative one has the largest as 100, and is null where symmetry forbids the line. Brackets give the direction of the field that is absorbed. Only the main shares of the kinetic energy are given.", "The values leave out spin–orbit coupling.", "The remaining notes are on the crystal's structure and ground state.", "r²SCAN puts Cu's and Ag's filled d levels too high, so such a compound's gap is typically 0.6 to 1.1 eV too narrow, and can close."], "caution": "Some of these results are doubtful; see the notes after them.", "structure": {"cell": {"a": 6.389, "c": 15.718}, "sites": [["Ba", "3a", 0.4261, 0, "1/3"], ["Cu", "6c", 0.0635, 0.4321, 0.4214], ["Sn", "3b", 0.2945, 0, "5/6"], ["S", "6c", 0.0601, 0.5582, 0.0469], ["S", "6c", 0.1124, 0.7653, 0.502]], "relaxed_in": "r²SCAN", "starting_structure": "a calculated one from the Materials Project"}, "values": {"infrared_active_lines": 35, "strongest_line_cm-1": 201, "its_intensity_km_per_mol": 226, "total_intensity_km_per_mol": 1753, "highest_polar_longitudinal_frequency_cm-1": 365, "lines": [{"frequency_cm-1": 44, "symmetry": "A1", "relative_intensity": null, "raman_active": true, "kinetic_energy": "Ba 39%, Cu 26%, S 18%"}, {"frequency_cm-1": 48, "symmetry": "E (⊥ c)", "relative_intensity": 0, "raman_active": true, "kinetic_energy": "Ba 34%, Cu 30%, S 20%"}, {"frequency_cm-1": 55, "symmetry": "A2 (∥ c)", "relative_intensity": 0, "raman_active": false, "kinetic_energy": "Ba 35%, Cu 24%, Sn 22%"}, {"frequency_cm-1": 63, "symmetry": "A2 (∥ c)", "relative_intensity": 3, "raman_active": false, "kinetic_energy": "Ba 42%, Cu 28%, S 19%"}, {"frequency_cm-1": 65, "symmetry": "A1", "relative_intensity": null, "raman_active": true, "kinetic_energy": "Ba 54%, Cu 23%"}, {"frequency_cm-1": 68, "symmetry": "E (⊥ c)", "relative_intensity": 3, "raman_active": true, "kinetic_energy": "Cu 44%, Ba 40%"}, {"frequency_cm-1": 74, "symmetry": "E (⊥ c)", "relative_intensity": 0, "raman_active": true, "kinetic_energy": "Cu 42%, Ba 41%"}, {"frequency_cm-1": 77, "symmetry": "E (⊥ c)", "relative_intensity": 1, "raman_active": true, "kinetic_energy": "Cu 36%, Sn 36%, Ba 17%"}, {"frequency_cm-1": 77, "symmetry": "A1", "relative_intensity": null, "raman_active": true, "kinetic_energy": "Cu 85%"}, {"frequency_cm-1": 78, "symmetry": "E (⊥ c)", "relative_intensity": 5, "raman_active": true, "kinetic_energy": "Cu 52%, Sn 26%"}, {"frequency_cm-1": 83, "symmetry": "A1", "relative_intensity": null, "raman_active": true, "kinetic_energy": "Cu 71%, Sn 21%"}, {"frequency_cm-1": 87, "symmetry": "E (⊥ c)", "relative_intensity": 0, "raman_active": true, "kinetic_energy": "Cu 61%, Sn 26%"}, {"frequency_cm-1": 92, "symmetry": "E (⊥ c)", "relative_intensity": 0, "raman_active": true, "kinetic_energy": "Cu 54%, Ba 21%"}, {"frequency_cm-1": 93, "symmetry": "A2 (∥ c)", "relative_intensity": 0, "raman_active": false, "kinetic_energy": "Ba 56%, Cu 24%"}, {"frequency_cm-1": 95, "symmetry": "A2 (∥ c)", "relative_intensity": 0, "raman_active": false, "kinetic_energy": "Cu 47%, Sn 35%"}, {"frequency_cm-1": 101, "symmetry": "E (⊥ c)", "relative_intensity": 8, "raman_active": true, "kinetic_energy": "Ba 66%, Cu 25%"}, {"frequency_cm-1": 118, "symmetry": "A2 (∥ c)", "relative_intensity": 7, "raman_active": false, "kinetic_energy": "Cu 65%, Sn 19%"}, {"frequency_cm-1": 124, "symmetry": "E (⊥ c)", "relative_intensity": 8, "raman_active": true, "kinetic_energy": "Cu 60%, Sn 23%"}, {"frequency_cm-1": 131, "symmetry": "A1", "relative_intensity": null, "raman_active": true, "kinetic_energy": "Cu 52%, S 36%"}, {"frequency_cm-1": 131, "symmetry": "E (⊥ c)", "relative_intensity": 0, "raman_active": true, "kinetic_energy": "Cu 57%, Sn 30%"}, {"frequency_cm-1": 132, "symmetry": "A2 (∥ c)", "relative_intensity": 5, "raman_active": false, "kinetic_energy": "Cu 61%, Sn 28%"}, {"frequency_cm-1": 133, "symmetry": "E (⊥ c)", "relative_intensity": 0, "raman_active": true, "kinetic_energy": "Cu 53%, S 20%, Sn 18%"}, {"frequency_cm-1": 160, "symmetry": "E (⊥ c)", "relative_intensity": 8, "raman_active": true, "kinetic_energy": "S 85%"}, {"frequency_cm-1": 168, "symmetry": "A1", "relative_intensity": null, "raman_active": true, "kinetic_energy": "S 69%, Cu 19%"}, {"frequency_cm-1": 170, "symmetry": "A2 (∥ c)", "relative_intensity": 0, "raman_active": false, "kinetic_energy": "S 83%"}, {"frequency_cm-1": 179, "symmetry": "E (⊥ c)", "relative_intensity": 96, "raman_active": true, "kinetic_energy": "S 81%"}, {"frequency_cm-1": 185, "symmetry": "E (⊥ c)", "relative_intensity": 8, "raman_active": true, "kinetic_energy": "S 94%"}, {"frequency_cm-1": 190, "symmetry": "A2 (∥ c)", "relative_intensity": 80, "raman_active": false, "kinetic_energy": "S 78%"}, {"frequency_cm-1": 191, "symmetry": "A1", "relative_intensity": null, "raman_active": true, "kinetic_energy": "S 92%"}, {"frequency_cm-1": 201, "symmetry": "E (⊥ c)", "relative_intensity": 100, "raman_active": true, "kinetic_energy": "S 85%"}, {"frequency_cm-1": 239, "symmetry": "E (⊥ c)", "relative_intensity": 76, "raman_active": true, "kinetic_energy": "S 86%", "motion": "stretches Cu–S"}, {"frequency_cm-1": 240, "symmetry": "A2 (∥ c)", "relative_intensity": 74, "raman_active": false, "kinetic_energy": "S 76%, Cu 17%", "motion": "stretches Cu–S"}, {"frequency_cm-1": 242, "symmetry": "A1", "relative_intensity": null, "raman_active": true, "kinetic_energy": "S 89%", "motion": "stretches Cu–S"}, {"frequency_cm-1": 250, "symmetry": "E (⊥ c)", "relative_intensity": 0, "raman_active": true, "kinetic_energy": "S 90%", "motion": "stretches Cu–S"}, {"frequency_cm-1": 252, "symmetry": "A1", "relative_intensity": null, "raman_active": true, "kinetic_energy": "S 87%", "motion": "stretches Cu–S"}, {"frequency_cm-1": 253, "symmetry": "E (⊥ c)", "relative_intensity": 39, "raman_active": true, "kinetic_energy": "S 88%", "motion": "stretches Cu–S"}, {"frequency_cm-1": 282, "symmetry": "A2 (∥ c)", "relative_intensity": 6, "raman_active": false, "kinetic_energy": "S 97%", "motion": "stretches Cu–S"}, {"frequency_cm-1": 283, "symmetry": "E (⊥ c)", "relative_intensity": 0, "raman_active": true, "kinetic_energy": "S 92%", "motion": "stretches Cu–S"}, {"frequency_cm-1": 315, "symmetry": "E (⊥ c)", "relative_intensity": 2, "raman_active": true, "kinetic_energy": "S 99%", "motion": "stretches Sn–S"}, {"frequency_cm-1": 319, "symmetry": "A1", "relative_intensity": null, "raman_active": true, "kinetic_energy": "S 100%", "motion": "stretches Sn–S"}, {"frequency_cm-1": 335, "symmetry": "E (⊥ c)", "relative_intensity": 10, "raman_active": true, "kinetic_energy": "S 85%, Sn 15%", "motion": "stretches Sn–S"}, {"frequency_cm-1": 338, "symmetry": "A2 (∥ c)", "relative_intensity": 87, "raman_active": false, "kinetic_energy": "S 84%, Sn 16%", "motion": "stretches Sn–S"}, {"frequency_cm-1": 346, "symmetry": "A2 (∥ c)", "relative_intensity": 0, "raman_active": false, "kinetic_energy": "S 86%", "motion": "stretches Sn–S"}, {"frequency_cm-1": 347, "symmetry": "A1", "relative_intensity": null, "raman_active": true, "kinetic_energy": "S 83%, Sn 17%", "motion": "stretches Sn–S"}, {"frequency_cm-1": 350, "symmetry": "E (⊥ c)", "relative_intensity": 75, "raman_active": true, "kinetic_energy": "S 82%, Sn 18%", "motion": "stretches Sn–S"}, {"frequency_cm-1": 358, "symmetry": "E (⊥ c)", "relative_intensity": 74, "raman_active": true, "kinetic_energy": "S 84%, Sn 15%", "motion": "stretches Sn–S"}]}, "ground_state": {"method": "r²SCAN", "program": "dft", "energy_above_hull_meV_per_atom": 0, "magnetic_order": "none"}, "notes_on_the_results": {"notes": ["The second strongest line, at 179 cm⁻¹, is 96% as strong as the strongest, so a small error could make them change places.", "The Born charges, as means over directions and each element's atoms, are 2.79 for Ba, 0.74 for Cu, 3.06 for Sn and −1.83 for S. A line's dipole needn't follow from the mean Born charges, since their principal values run from 2.23 to 3.45 for Ba, from 2.60 to 3.82 for Sn and from −2.45 to −1.35 for S."]}, "run_times": {"this_property": ["r²SCAN DFPT Γ-point phonons, permittivity and Born charges with their ground state (24 atoms, 72 k-points, further k-points of its own for the field's response): 6.9 min on 16 vCPUs (Intel Xeon 6975P-C)."]}}